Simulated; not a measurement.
{"material": "amorphous Sn₅₃Zn₄₇ oxide", "family": "amorphous oxide semiconductors", "design": {"base": "Zn", "second": "Sn", "second_percent": 53, "third": null, "third_percent": 0, "fourth": null, "fourth_percent": 0}, "nominal_atomic_percent": {"O": 60.47, "Sn": 20.95, "Zn": 18.58}, "method": "One cell of this glass, which learned potentials quenched from the melt and DFT then relaxed. One cell's values scatter about the glass's. Springs kept the hot anions from pairing. So fast a quench leaves more disorder than a real glass has, and the composition may really crystallise or unmix. VASP then calculated the cells in r²SCAN+rVV10 at one k-point, without spin. A cell counts as relaxed if no force is over 0.15 eV/Å. A learned potential proposes how the ions follow a strain or a field, and directions in which it slides are pinned. That can leave one cell's modulus a fifth too high. The moduli are Voigt's averages, an upper bound. Neighbours are counted within 1.32 times the cation's usual distance to its three nearest anions, and their means are over the cations. The mean bond length averages each kind of bond's median. The formation energy is from the elements' crystals and molecules, whose runs had their own cutoff and k-meshes, with no correction. The electrons' responses are plain r²SCAN's. The spectrum is of independent electrons on a finer mesh, with the empty bands raised by HSE06's shift. Tauc's line is fitted where α is 30,000 to 200,000 per cm, and no gap is given where it ends well below the cells' lowest transitions. The index is at 633 nm, from ε∞ in a finite field, with that spectrum's dispersion.", "check_against_measurements": {"summary": "Against measurements on dense films and bulk glasses of oxides and oxynitrides, this method's mean error, and its root-mean-square error in a change, were: density 1% low and 5% (45 cases); Young's modulus 18% low and 21% (29 cases); index 1% high and 3% (34 cases); dielectric constant κ 3% low and 37% (76 cases); Tauc gap 13% low and 23% (31 cases, and 1 with no value). Over amorphous materials of all sorts, they were 1% high and 2% for 50 bond lengths, and 1% high and 13% for 53 coordination numbers. No formation energy or thermal conductivity was compared.", "properties": {"density": {"bar": "met", "least_change_taken_as_resolved": "12%"}, "Young's modulus": {"bar": "missed, with an error in a change of 21% (23% among films), against a bar of 11% and 64% for predicting no change", "least_change_taken_as_resolved": "26%"}, "refractive index": {"bar": "missed, with an error in a change of 4.1% among films, against a bar of 3.5% and 19% for predicting no change", "least_change_taken_as_resolved": "7%"}, "dielectric constant κ": {"bar": "missed, with an error in a change of 37% (45% among films), against a bar of 15% and 90% for predicting no change", "least_change_taken_as_resolved": "57%"}, "mean bond length": {"bar": "missed, with an error in a change of 2.7% among films, against a bar of 2% and 22% for predicting no change", "least_change_taken_as_resolved": "4%"}, "mean coordination number": {"bar": "missed, with an error in a change of 13% (15% among films), against a bar of 10% and 69% for predicting no change", "least_change_taken_as_resolved": "17%"}}}, "atoms_in_the_cell": {"O": 60, "Sn": 21, "Zn": 18}, "density_g_per_cm3": 6.188, "youngs_modulus_gpa": 108.75, "mean_coordination": 5.103, "mean_bond_length_angstrom": 2.031, "formation_energy_ev_per_atom": -1.686, "bulk_modulus_gpa": 94.694, "shear_modulus_gpa": 41.552, "failures": [], "structure_from_the_learned_potential": {"cubic_cell_side_angstrom": 10.758, "positions_angstrom": {"O": [[1.808, 1.15, 7.795], [5.12, 1.249, 8.464], [1.449, 9.621, 1.594], [1.726, 6.958, 2.597], [3.806, 0.73, 5.85], [6.227, 10.265, 1.222], [8.859, 8.928, 0.729], [3.177, 3.68, 7.612], [5.208, 9.291, 8.956], [1.096, 1.536, 2.171], [8.767, 5.409, 3.064], [6.655, 6.889, 9.466], [7.788, 2.378, 3.054], [10.135, 2.17, 4.257], [10.392, 6.61, 0.772], [10.397, 2.968, 9.657], [9.747, 5.838, 8.885], [1.119, 4.733, 3.831], [3.11, 4.551, 1.818], [2.631, 9.321, 7.481], [9.369, 10.667, 2.874], [0.344, 0.299, 10.367], [2.502, 2.427, 10.25], [5.378, 9.101, 6.316], [2.883, 10.275, 9.973], [4.912, 2.256, 3.785], [3.576, 7.375, 0.508], [5.797, 2.27, 0.349], [3.944, 9.559, 3.333], [4.698, 4.537, 10.039], [8.802, 1.738, 0.74], [1.362, 4.951, 9.828], [10.277, 7.373, 4.181], [0.711, 8.355, 9.573], [6.775, 5.286, 4.853], [6.097, 4.266, 2.363], [10.657, 4.056, 1.615], [4.611, 6.906, 3.301], [7.87, 9.034, 8.565], [6.803, 10.646, 3.771], [10.664, 3.12, 7.206], [7.69, 2.143, 5.725], [9.447, 4.969, 5.732], [10.109, 10.662, 8.057], [7.388, 7.752, 3.302], [7.356, 4.068, 8.088], [1.864, 2.482, 5.133], [3.751, 1.235, 1.667], [2.873, 6.711, 8.723], [3.701, 4.69, 5.119], [1.259, 5.471, 6.897], [7.934, 7.408, 6.493], [8.067, 4.6, 0.132], [5.131, 6.373, 7.142], [5.571, 3.233, 6.237], [7.631, 1.123, 9.012], [0.08, 8.04, 7.001], [8.749, 9.929, 5.452], [2.816, 7.188, 5.322], [0.993, 9.995, 4.893]], "Sn": [[0.2, 3.679, 5.327], [7.38, 3.09, 1.205], [4.295, 10.434, 7.475], [1.243, 10.139, 8.682], [3.735, 2.724, 5.736], [8.576, 0.859, 4.521], [2.104, 0.68, 0.646], [6.289, 7.961, 7.764], [3.138, 5.574, 10.635], [8.503, 6.524, 4.74], [1.436, 3.005, 8.564], [10.084, 4.797, 10.603], [10.624, 6.014, 2.676], [6.599, 3.325, 4.373], [5.078, 0.317, 2.834], [3.237, 5.787, 6.862], [7.796, 9.478, 2.343], [0.747, 6.719, 8.402], [9.172, 9.103, 7.105], [9.452, 1.164, 9.66], [2.981, 5.842, 3.647]], "Zn": [[9.975, 2.122, 2.246], [4.358, 2.653, 9.566], [8.01, 7.908, 10.212], [1.718, 0.622, 5.854], [1.04, 8.121, 5.251], [6.571, 5.009, 9.624], [6.822, 2.151, 7.546], [6.173, 0.356, 10.141], [4.502, 3.112, 1.763], [6.321, 6.148, 2.86], [6.348, 4.99, 6.746], [0.059, 8.592, 0.636], [4.513, 8.337, 4.751], [1.628, 3.359, 2.305], [0.594, 10.448, 3.148], [9.181, 4.435, 7.581], [3.612, 8.453, 9.686], [2.992, 8.426, 2.059]]}}, "structure_relaxed_by_dft": {"cubic_cell_side_angstrom": 10.75, "positions_angstrom": {"O": [[1.814, 1.142, 7.793], [5.112, 1.251, 8.439], [1.46, 9.613, 1.597], [1.726, 6.94, 2.556], [3.805, 0.726, 5.835], [6.209, 10.255, 1.228], [8.854, 8.951, 0.73], [3.165, 3.681, 7.6], [5.217, 9.297, 8.949], [1.096, 1.531, 2.176], [8.748, 5.41, 3.051], [6.662, 6.88, 9.46], [7.775, 2.378, 3.058], [10.127, 2.188, 4.262], [10.351, 6.612, 0.765], [10.387, 2.953, 9.66], [9.736, 5.83, 8.872], [1.117, 4.739, 3.833], [3.106, 4.546, 1.818], [2.634, 9.3, 7.473], [9.365, 10.665, 2.881], [0.345, 0.291, 10.362], [2.504, 2.417, 10.244], [5.384, 9.09, 6.311], [2.885, 10.264, 9.964], [4.908, 2.258, 3.789], [3.606, 7.363, 0.5], [5.787, 2.256, 0.346], [3.937, 9.551, 3.343], [4.688, 4.533, 10.033], [8.786, 1.721, 0.747], [1.355, 4.946, 9.822], [10.274, 7.369, 4.172], [0.706, 8.343, 9.564], [6.766, 5.297, 4.856], [6.087, 4.264, 2.359], [10.652, 4.056, 1.616], [4.609, 6.905, 3.278], [7.885, 9.018, 8.566], [6.796, 10.651, 3.775], [10.658, 3.121, 7.213], [7.679, 2.156, 5.727], [9.429, 4.966, 5.725], [10.108, 10.655, 8.043], [7.381, 7.759, 3.304], [7.345, 4.047, 8.098], [1.865, 2.488, 5.127], [3.744, 1.232, 1.668], [2.865, 6.703, 8.707], [3.696, 4.684, 5.104], [1.254, 5.472, 6.86], [7.932, 7.415, 6.481], [8.063, 4.579, 0.131], [5.128, 6.376, 7.142], [5.561, 3.249, 6.24], [7.621, 1.099, 9.002], [0.089, 8.034, 6.993], [8.72, 9.948, 5.463], [2.818, 7.178, 5.308], [0.979, 9.989, 4.897]], "Sn": [[0.207, 3.692, 5.337], [7.366, 3.077, 1.206], [4.292, 10.424, 7.459], [1.244, 10.122, 8.675], [3.736, 2.721, 5.727], [8.567, 0.879, 4.517], [2.102, 0.675, 0.648], [6.298, 7.958, 7.763], [3.131, 5.566, 10.634], [8.495, 6.524, 4.734], [1.437, 2.991, 8.567], [10.073, 4.79, 10.593], [10.614, 6.01, 2.666], [6.589, 3.339, 4.375], [5.068, 0.319, 2.843], [3.239, 5.777, 6.85], [7.784, 9.483, 2.345], [0.743, 6.706, 8.386], [9.175, 9.098, 7.094], [9.439, 1.153, 9.66], [2.98, 5.842, 3.637]], "Zn": [[9.967, 2.121, 2.246], [4.364, 2.644, 9.559], [8.03, 7.888, 10.215], [1.706, 0.626, 5.845], [1.054, 8.117, 5.244], [6.559, 5.001, 9.628], [6.814, 2.141, 7.542], [6.157, 0.32, 10.119], [4.489, 3.107, 1.764], [6.327, 6.148, 2.847], [6.351, 4.992, 6.758], [0.062, 8.599, 0.64], [4.533, 8.32, 4.743], [1.622, 3.352, 2.336], [0.593, 10.441, 3.146], [9.159, 4.426, 7.577], [3.613, 8.442, 9.665], [3.004, 8.416, 2.05]]}}, "run_times": ["melt and quench on the learned potential PET-MAD-S 1.6, 6 runs (99 to 101 atoms): 5,002 to 11,891 s each on 4 vCPUs (AMD EPYC, Intel Xeon).", "r²SCAN+rVV10 relaxation in VASP, 6 runs (99 to 101 atoms): 692 to 1,777 s each on 16 vCPUs (AMD EPYC, Intel Xeon).", "r²SCAN response to a field in VASP, 4 runs (99 to 101 atoms): 1,557 to 2,090 s each on 16 vCPUs (Intel Xeon).", "r²SCAN+rVV10 force constants in VASP, 4 runs (99 to 101 atoms): 1,580 to 1,918 s each on 16 vCPUs (AMD EPYC, Intel Xeon).", "r²SCAN+rVV10 elastic constants in VASP, 6 runs (99 to 101 atoms): 2,300 to 3,432 s each on 16 vCPUs (AMD EPYC, Intel Xeon).", "HSE06 levels in VASP, 4 runs (99 to 101 atoms): 222 to 334 s each on 16 vCPUs (AMD EPYC, Intel Xeon).", "r²SCAN optical spectrum in VASP, 4 runs (99 to 101 atoms): 1,175 to 1,762 s each on 16 vCPUs (AMD EPYC, Intel Xeon)."]}